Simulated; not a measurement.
{"formula": "Mn5Ge2", "space_group": "Ibam", "property": "surface energy and work function", "of": {"face": "(0 1 0)", "termination": "half a plane of Mn, with Mn at 1.16 Å and Ge at 1.43 Å beneath it as cut"}, "method": {"name": "r²SCAN on a slab", "program": "dft", "known_error": "In our r²SCAN tests on four faces of Fe and Ni, work functions were 0.25 to 1.0 eV too low, and Fe's mean surface energy matched measurement; other magnets' are untested."}, "notes": ["Those differ slightly, which adds to the error of any difference between the runs, and can by itself fail a check.", "The slab was started in the crystal's magnetic order, and no other was tried at the face.", "The surface stress is rough: in our test on one face of a metal, it went from 0.8 to 1.9 N/m with the mesh and the thickness.", "The moments are sizes, for each element's outermost atoms, however deep those lie. Each is within a sphere whose radius is about 0.4 of its atom's shortest bond, so a change in that bond at the face changes the value by that alone.", "The cut leaves half of one plane on each side, and a face that ends in a whole plane can have very different values.", "The cut breaks 23.7 Mn–Ge (2.61 to 2.62 Å) and 23.7 Mn–Mn (2.66 to 3.27 Å) bonds per nm², for the two new faces together.", "The slab is bare and stoichiometric. A learned potential (PET-OMat) chose its cut and starting positions, from which r²SCAN relaxed it, with its middle held. A reconstruction may have been missed, and no other thickness was tried.", "The remaining notes are on the crystal's structure and ground state.", "r²SCAN can give a metal moments that are too large, or that the real one lacks, and can choose the wrong order.", "r²SCAN's large moments on Mn made several metals' volumes over 5% too large in our tests."], "caution": "The crystal's structure or ground state is in some doubt; see the notes after the results.", "structure": {"cell": {"a": 6.263, "b": 12.102, "c": 5.381}, "sites": [["Mn", "4a", 0, 0, 0.25], ["Mn", "8g", 0, 0.2314, 0.25], ["Mn", "8j", 0.1833, 0.4038, 0], ["Ge", "8j", 0.2244, 0.6185, 0]], "relaxed_in": "r²SCAN", "starting_structure": "a calculated one from the Materials Project", "slab": {"atoms": 56, "thickness_A": 12.1, "surface_cell": {"a": 5.38, "b": 12.53, "gamma": 90.0}}}, "values": {"surface_energy_J_per_m2": 1.36, "work_function_eV": 4.12, "tensile_surface_stress_averaged_over_directions_N_per_m": 0.3, "outer_atoms_move_out_from_slab_middle_A": {"Mn": 0.1}, "moment_within_spheres_of_topmost_atoms_μB": {"Mn": 4.12}, "their_moment_within_spheres_in_the_crystal_μB": {"Mn": 3.09}}, "ground_state": {"method": "r²SCAN", "program": "dft", "energy_above_hull_meV_per_atom": 0, "magnetic_order": "ferrimagnetic"}, "notes_on_the_results": {"notes": ["Another cut of this face gives 1.37 J/m², as the mean of its two sides.", "The remaining notes are on the crystal's structure and ground state.", "Learned potentials relaxed some other structures of this formula and put them higher, and DFT didn't calculate them, so one may still be lower."]}, "run_times": {"this_property": ["The learned potential PET-OMat, first guess at the structure, which DFT may not use (14 atoms): 10 s on 4 vCPUs (Intel Xeon).", "The learned potential PET-OMat, screening and relaxations of candidate slabs, 3 runs (at most 96 atoms): from 91 s (1 face) to 4.8 min (14 faces) on 16 vCPUs, summing to 8.1 min.", "r²SCAN relaxation in a fixed cell, 4 runs (spin-polarised, cell with vacuum): from 70 s (28 atoms, 42 k-points, 5 steps) to 4.5 min (84 atoms, 18 k-points, 6 steps) on 16 vCPUs (AMD EPYC), summing to 11 min.", "r²SCAN single point, 7 runs (spin-polarised): from 65 s (14 atoms, 1,452 k-points) to 4.0 min (14 atoms, 1,188 k-points) on 16 vCPUs (AMD EPYC), summing to 14 min.", "r²SCAN single point (84 atoms, 36 k-points, spin-polarised, cell with vacuum): 20 min on 32 vCPUs (AMD EPYC).", "Together these used 19 vCPU-hours.", "These runs were for 4 cuts of its faces together."]}}